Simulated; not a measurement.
{"formula": "CaLaNS", "space_group": "R3m", "property": "spin–orbit splittings at the band edges", "method": {"name": "r²SCAN with spin–orbit coupling", "program": "dft", "known_error": "In our tests on 11 semiconductors with no atom heavier than tellurium, r²SCAN's split-off energies were typically 5% under the measured ones (in Carrier and Wei, arXiv:cond-mat/0403409), while its gaps are usually too narrow, and its spin splittings have had only one test against measurement (Sakano et al., arXiv:1205.3005)."}, "notes": ["The bands, and so the gap, were made self-consistent with spin–orbit coupling, with no atom moved.", "Coordinates of k are in the reciprocal axes of the conventional cell.", "The remaining notes are on the crystal's structure and ground state.", "The gap in r²SCAN is typically 20 to 30% too narrow, by our tests."], "values": {"r²SCAN_gap_without_the_coupling_eV": 2.25, "r²SCAN_gap_with_the_coupling_eV": 2.2, "valence_top_at": "near k = (0.29, 0.19, 1.35)", "conduction_bottom_at": "zone-boundary point k = (0, 0.5, 1)", "valence_spin_splitting_meV": 98, "conduction_spin_splitting_meV": 0, "conduction_spin_splitting_coefficient_α_eV_Å": "under 0.05"}, "structure": {"cell": {"a": 3.855, "c": 19.351}, "sites": [["Ca", "3a", 0, 0, 0], ["La", "3a", 0, 0, 0.4754], ["N", "3a", 0, 0, 0.7494], ["S", "3a", 0, 0, 0.2471]], "relaxed_in": "r²SCAN", "starting_structure": "a calculated one from the Alexandria database"}, "ground_state": {"method": "r²SCAN", "program": "dft", "energy_above_hull_meV_per_atom": 65, "magnetic_order": "none"}, "notes_on_the_results": {"notes": ["Without the coupling, neither edge is a threefold level that lies clear of the other bands, so no split-off energy is given.", "Spins at the valence edge: the band's two branches lie 98 meV apart. The edge is a valley away from the k-points at which time reversal makes them meet, so it has no linear coefficient. Of such points the band comes nearest to the edge at the zone-boundary point k = (0.5, 0, 0.5), 53 meV lower, near which its branches part by 2αk, with α of 0.19 eV Å along [0 1 0] and next to nothing across it.", "Spins at the conduction edge: the band's two branches lie within 1 meV of each other. Near the zone-boundary point k = (0, 0.5, 1) they have no splitting that is linear in k, or one with a coefficient under 0.05 eV Å. The fit gives about 0.038, which is too small to be resolved here."]}, "run_times": {"this_property": ["r²SCAN+SOC single point with band energies (4 atoms, 108 k-points, with a search for the band edges over many further k-points): 22 s on 4 vCPUs (AMD EPYC)."]}}